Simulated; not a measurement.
{"fragment": "RhCl(CO)2", "formula": "RhC2O2Cl", "covered_by": "H*, 12 in the cell, or 11.9 a nm²", "face": "Rh(111)", "about": "Part of a network of reactions for the thermal atomic layer deposition of Rh on itself. The slab was cut from the crystal at rev-vdW-DF2's lattice (a = 3.811 Å), and is 6.6 Å thick, with its lowest 50% of atoms held. In rev-vdW-DF2's tests of this slab with Cl, CO and an adatom, a finer k-mesh than the energies' moved an energy of adsorption by up to 0.01 eV (0.6%), a wider cell (where the site was the same) by 0.04 eV (2.1%), and more held layers by 0.06 eV (3.0%), where the percentages are of those energies' mean size. The clean slab has no moment in rev-vdW-DF2, but r²SCAN+rVV10 has a magnetic state that is 3 meV an atom lower, which isn't used.", "method": "Plane-wave PAW DFT in our DFT code. rev-vdW-DF2 made the structures and vibrations, from starts that learned potentials proposed, and r²SCAN+rVV10, optB88-vdW and RPBE are single points on those structures. optB88-vdW is close kin to rev-vdW-DF2, so their agreement shows little. RPBE has no dispersion, so it binds large fragments too weakly, to the slab and to each other. A star marks what is adsorbed. Energies are electronic, with no zero-point energy unless they say so. PET-MAD ran with D3 dispersion. The slab is Rh64, with its lowest 32 atoms held, in a cell of 1.01 nm² by 25 Å, with a dipole correction. Its k-mesh is 2×2 shifted for structures and 3×3 shifted for energies, which are extrapolated from a Gaussian smearing of 0.2 eV. Each energy had a search for lower electronic states. rev-vdW-DF2's also tested for a magnet, and the other methods have spin only where it found one. In a bond or a structure the slab's atoms are marked (s) and the layer's (l), and z is from the slab's highest atom under the layer alone. Atoms count as bonded within 1.22 times the sum of their covalent radii plus 0.1 Å, and hollows of different stacking aren't told apart. Wavenumbers are with the slab held still, so by the reduced mass the stretch of a bond to one of its atoms is too low, by up to about half where that atom is much the lighter. The layer is held still too, so the stretch of a heavy atom's bond to one of its light atoms can be several times too low. The layer's copies are spectators, and whatever the equation names is added to them. Every structure has that same count, which stay whole on the slab but are arranged anew, and its energy is taken against the layer alone, as its own search arranged it, which needn't be the lowest way. What is added can squeeze the spectators into the rest of a small cell, which can cost more than on a wide face at this coverage. Only a metal atom that is added, bare or in a complex, may bond to spectators, and not if one of its ligands is their like. Any other bond to one counts as another species, and so as another step. Whether such a layer would form, or last at a process's temperature, isn't tested here.", "the_layer_alone_in_rev-vdW-DF2": {"copies_by_their_bonds": {"H to 3 Rh": 12}}, "known_errors": ["Against 9 binding energies of H, O and small molecules on Ru, Rh and Ir, derived from measurements, the mean absolute error was 0.33 eV (29% of the mean size) in rev-vdW-DF2, 0.49 (43%) in r²SCAN+rVV10, 0.33 (29%) in optB88-vdW and 0.29 (25%) in RPBE. In rev-vdW-DF2, all of them were too strong. RPBE's error is mostly that of NH₃ and two alkanes, which it binds too weakly or not at all. In rev-vdW-DF2, 7 differences between them of over 0.2 eV (0.61 on average) were 25% off, and 100% had the right sign. So rev-vdW-DF2 missed our pass mark (0.2 eV and 25%, with differences under 50% off and 85% right in sign). Trends between faces are barely tested. No measured case had a halogen, a precursor or a large ligand, or was on Mo or a compound.", "In all 26 whole reactions that were checked against tabulated enthalpies (of metal halides, carbonyls and RuO₄), all four methods put the way from the gaseous precursor to the film too far uphill, by a mean 1.6 to 1.9 eV a molecule (47% to 57% of the mean size). Their spread doesn't show this error, and how it's shared among the steps is unknown.", "That check is of clean faces. Among spectators only two values were checked, water's binding among O on Ru and CO's barrier to burning among O on Rh (with 0.44 of a layer, against the measured 0.5), and the mean absolute error was 0.18 eV (20% of the mean size) in rev-vdW-DF2, 0.33 (37%) in r²SCAN+rVV10, 0.18 (21%) in optB88-vdW and 0.27 (30%) in RPBE. These are too few for a pass.", "A lower arrangement may exist. A fragment that is no step's reactant has seldom had such a start.", "Of 161 random states and tops on covered faces, a search twice as long from another seed found one lower by over 0.1 eV for 29 (18%), by 1.12 eV at most, and only a higher one for 25. It found one for 1 of the 2 that had none.", "In 14 random cases with no spin in the narrower cells, VASP's r²SCAN+rVV10 gave the saddles' heights over their two ends within 0.008 eV of this program's on average (1.0% of their mean size), and 0.04 eV at worst."], "search": "The learned potential PET-MAD relaxed 56 starts, and then 32 changes to the lowest. The starts brought the free molecule down onto the layer or into a hole in it, or took its poses from the clean face, so a lower form may lie behind a barrier. Another learned potential relaxed the lowest again. DFT relaxed 6 of the proposed structures. The given state is from one that was taken from the path of a step.", "reaction": "RhCl(CO)2(g) → RhCl(CO)2*", "its_energy_eV": {"covered": {"rev-vdW-DF2": -2.78, "r²SCAN+rVV10": -3.19, "optB88-vdW": -2.78, "RPBE": -1.21, "range": "1.98 eV, 80% of their mean size (0.41 eV without RPBE)", "signs": "agree"}, "clean": {"rev-vdW-DF2": -3.58, "r²SCAN+rVV10": -4.14, "optB88-vdW": -3.53, "RPBE": -1.92}}, "rise_from_the_clean_face_eV": {"rev-vdW-DF2": 0.8, "r²SCAN+rVV10": 0.95, "optB88-vdW": 0.76, "RPBE": 0.71, "range": "0.24 eV, 30% of their mean size (0.19 eV without RPBE)", "signs": "agree"}, "entrance": "PET-MAD pressed the molecule through the layer onto the slab and lifted it off in several ways, and DFT relaxed only the highest point of the lowest one or two, with the height of its centre held and springs that keep its bonds from stretching far, which can raise it. A point whose layer then moved by over 0.8 Å is passed over, so the easiest way in may be lower. It lay 2.6 Å from the slab, and at -0.53 eV against the free molecule in rev-vdW-DF2. So no clear barrier over the gas was seen, but the potential may hide one further in.", "in_rev-vdW-DF2": {"bonded": "Rh to 3 Rh; C to 1 Rh; Cl to 1 Rh", "bonded_on_the_clean_face": "Rh to 3 Rh; C to 1 Rh (×2); Cl to 2 Rh", "bonds_to_the_slab_Å": {"Rh1–Rh(s)": [2.62, 2.66, 2.7], "C4–Rh(s)": [2.01], "Cl6–Rh(s)": [2.43]}, "own_bonds_Å": {"Rh1–C2": 1.88, "C2–O3": 1.15, "Rh1–C4": 2.0, "C4–O5": 1.18, "Rh1–Cl6": 2.36}, "bader_charge_e": -0.27, "bader_charges_e": {"Rh1": 0.44, "C2": 1.0, "O3": -1.09, "C4": 0.85, "O5": -1.08, "Cl6": -0.39}, "work_function_eV": {"the_layer_alone": 5.45, "with_it": 5.64}, "wavenumbers_cm-1": "43 46 67 75 87 103 154 189 214 278 383 385 395 430 461 483 1817 2014", "to_the_nearest_spectators_Å": ["C4–H(l) 2.47", "Cl6–H(l) 2.64", "Rh1–H(l) 2.90"], "structure_Å": "Rh1 0.00 0.00 2.16; C2 -0.96 -0.94 3.47; O3 -1.59 -1.59 4.18; C4 -1.37 1.46 2.10; O5 -1.82 2.21 2.88; Cl6 2.08 -1.08 2.44; Rh(s) -1.59 0.91 0.18; Rh(s) -0.24 -1.46 -0.06; Rh(s) 1.09 0.85 -0.07; Rh(s) 2.41 -1.44 0.06; H(l) -3.05 0.04 0.96; H(l) 3.87 -2.30 0.94; H(l) 1.11 2.39 0.93"}, "run_times": ["a search for a fragment's layers with the learned potential PET-MAD (88 atoms): 686 s on 16 vCPUs (AMD EPYC).", "anneals by molecular dynamics, and relaxations with a learned potential, and not DFT (76 atoms): 61 s on one shared H100.", "relaxations with a learned potential, and not DFT, 2 runs (76 to 82 atoms): 1 to 2 s each on one shared H100.", "rev-vdW-DF2 relaxation of a slab in our DFT code, 11 runs (76 to 82 atoms): 27 to 711 s each on 16 vCPUs (AMD EPYC, Intel Xeon).", "rev-vdW-DF2 single point on a slab in our DFT code, with a search for lower electronic states, 7 runs (76 to 82 atoms): 23 to 1,145 s each on 16 vCPUs (AMD EPYC, Intel Xeon).", "a search for a fragment's poses with the learned potential PET-MAD (70 atoms): 605 s on 16 vCPUs (AMD EPYC).", "a search for a fragment's poses among spectators with the learned potential PET-MAD (82 atoms): 812 s on 16 vCPUs (Intel Xeon).", "r²SCAN+rVV10 single point on a slab in our DFT code, with a search for lower electronic states, 4 runs (76 to 82 atoms): 164 to 544 s each on 16 vCPUs (AMD EPYC, Intel Xeon).", "optB88-vdW single point on a slab in our DFT code, with a search for lower electronic states, 4 runs (76 to 82 atoms): 47 to 105 s each on 16 vCPUs (AMD EPYC, Intel Xeon).", "RPBE single point on a slab in our DFT code, with a search for lower electronic states, 4 runs (76 to 82 atoms): 56 to 100 s each on 16 vCPUs (AMD EPYC, Intel Xeon).", "rev-vdW-DF2 force constants of an adsorbate by finite differences in our DFT code (82 atoms): 1,627 s on 16 vCPUs (Intel Xeon).", "rev-vdW-DF2 relaxation with a molecule's height held in our DFT code, with the learned potential PET-MAD choosing the steps, 2 runs (82 atoms): 126 to 217 s each on 16 vCPUs (AMD EPYC)."]}